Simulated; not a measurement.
{"formula": "Nb2Se9", "space_group": "P-1", "property": "point defect", "of": {"defect": "O on Se's site", "site": ["Se", "2i", 0.4646, 0.3039, 0.6445]}, "method": {"name": "HSE06 supercell at one k-point, with the atoms held where r²SCAN+rVV10 left them after a search in PBEsol, and corrected for its size", "program": "VASP 6.6.1, with our DFT code for the band gap and the permittivities, and pydefect 0.10.1 for the correction", "known_error": "This sort of defect wasn't checked systematically, but donors' levels deeper than 0.1 eV were 0.3 eV from measured ones on average, and anion vacancies' 0.5 eV."}, "notes": ["An electron that might trap itself beside it wasn't sought. Only the nearest neighbours are listed, so longer bonds may be left out."], "caution": "Some of these results are doubtful; see the notes after them.", "structure": {"cell": {"a": 8.213, "b": 8.351, "c": 8.464, "alpha": 98.83, "beta": 94.66, "gamma": 91.96}, "sites": [["Nb", "2i", 0.0838, 0.1375, 0.1023], ["Nb", "2i", 0.4109, 0.4022, 0.3626], ["Se", "2i", 0.0515, 0.5936, 0.7793], ["Se", "2i", 0.0759, 0.8405, 0.1747], ["Se", "2i", 0.1089, 0.2878, 0.4146], ["Se", "2i", 0.1666, 0.0258, 0.8104], ["Se", "2i", 0.2303, 0.4265, 0.0884], ["Se", "2i", 0.311, 0.6824, 0.5046], ["Se", "2i", 0.4046, 0.0954, 0.1913], ["Se", "2i", 0.4646, 0.3039, 0.6445], ["Se", "2i", 0.4734, 0.6889, 0.917]], "relaxed_in": "r²SCAN+rVV10", "starting_structure": "a calculated one from the Materials Project"}, "values": {"host_band_gap_eV": 1.48, "stable_charges": [1, 0, -1, -2], "transition_levels": [{"charges": "+1/0", "above_valence_band_eV": 0.18, "below_conduction_band_eV": 1.3}, {"charges": "0/-1", "above_valence_band_eV": 1.05, "below_conduction_band_eV": 0.43}, {"charges": "-1/-2", "above_valence_band_eV": 1.1, "below_conduction_band_eV": 0.38}]}, "ground_state": {"method": "r²SCAN+rVV10", "program": "our DFT code", "energy_above_hull_meV_per_atom": 0, "magnetic_order": "none"}, "notes_on_the_results": {"notes": ["Charges from +2 to −2 were calculated, in a supercell of 66 atoms whose images lie 11.9 Å apart. There, at one mean-value k-point, away from Γ, VASP relaxed 16 defect structures with PBEsol, and then, with r²SCAN+rVV10, the best at each charge that the defect held. A relaxation stops, often at its first step in the second functional, once it is predicted to gain under 4 meV more in the first or 8 meV in the second, and that gain is counted. One that runs out of steps may have up to 50 meV left. The size correction (after Kumagai and Oba) uses a static permittivity of 7 to 22 by axis. Of three sites it is on the one that is lowest at a charge of 0, by 0.02 and 0.15 eV in PBEsol. Its other charges were started only there, and on another site its levels may differ. Of the nine sites that Se has, only three were calculated.", "VASP then ran HSE06 on four of the defect's structures and on the perfect cell, with the atoms held. Those are the states that were stable in r²SCAN or might become so, and the hybrid hasn't tested any other charge. The valence-band top is the perfect cell's highest level, moved by r²SCAN's step from its k-point to the true top, and the gap of 1.5 eV is HSE06's by our DFT code.", "As the Fermi level rises through the gap, the defect's charge goes from +1 to 0, then −1, then −2. (+1/0) lies 0.18 eV above the valence-band top and 1.30 eV below the conduction-band bottom. (0/−1) lies 1.05 eV above the valence-band top and 0.43 eV below the conduction-band bottom. (−1/−2) lies 1.10 eV above the valence-band top and 0.38 eV below the conduction-band bottom.", "Counting from the valence-band top, the study from r²SCAN+rVV10's energies, in the same gap, has (+1/0) at 0.24 eV; (0/−1) at 0.69 eV; (−1/−2) at 1.08 eV.", "At a charge of 0, it has 1 Se at 1.90 Å and 2 Nb at 2.17 Å, where Se had 1 Se at 2.33 Å and 2 Nb at 2.64 Å, and lies 0.7 Å off the site. At a charge of −1, with one unpaired electron and 80% of the atoms' spin on two Nb, it has 2 Nb at 1.98 to 2.03 Å, where Se had 1 Se at 2.33 Å and 2 Nb at 2.64 Å (of which 1 Se is now 2.62 Å away), and lies 0.8 Å off the site. At a charge of +1, with one unpaired electron and 87% of the atoms' spin on two Nb, it has 1 Se at 1.92 Å and 2 Nb at 2.14 to 2.17 Å, where Se had 1 Se at 2.33 Å and 2 Nb at 2.64 Å, and lies 0.8 Å off the site. At a charge of −2, it has 2 Nb at 2.01 to 2.04 Å, where Se had 1 Se at 2.33 Å and 2 Nb at 2.64 Å (of which 1 Se is now 2.58 Å away), and lies 0.7 Å off the site.", "At a charge of 0, HSE06 leaves a force of 0.9 eV/Å, net of any in the perfect cell, on an atom, so that state might gain up to some tenths of an eV by relaxing.", "The charge −1 is stable by only 0.03 eV, which is within this method's error, so it may not be stable at all.", "The remaining notes are on the crystal's structure and ground state.", "At its size, the gap in r²SCAN+rVV10 is typically 20 to 40% too narrow, by our tests, and can be under half the real one."]}, "run_times": {"this_property": ["Our DFT code, r²SCAN single point, 2 runs (22 atoms): 9 s (3×3×3 k-mesh) and 18 s (80 k-points) on 16 vCPUs (AMD EPYC).", "Our DFT code, r²SCAN single point with band energies, 4 runs (22 atoms): from 10 s (36 k-points, bands at 4 k-points) to 52 s (48 k-points, bands at 151 k-points) on 16 vCPUs (AMD EPYC), summing to 1.9 min.", "Our DFT code, HSE06 single point with band energies (22 atoms, 24 k-points, bands at 3 k-points): 6.0 min on 32 vCPUs (AMD EPYC).", "Our DFT code, r²SCAN DFPT Γ-point phonons, permittivity and Born charges with their ground state (22 atoms, 48 k-points, further k-points of its own for the field's response): 6.9 min on 16 vCPUs (AMD EPYC).", "pydefect, finite-size charge corrections, 19 runs: 1 to 4 s each on 4 vCPUs (AMD EPYC), summing to 42 s.", "Its runs, timed or not, include those on the perfect crystal, and the semilocal search for the defect's structures."]}}